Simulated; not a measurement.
{"formula": "LaGaF6", "space_group": "R-3m", "property": "effective masses", "method": {"name": "r²SCAN without spin–orbit coupling or phonons, as the bare bands' conductivity masses, averaged over each edge's carriers at 300 K", "program": "The DFT code and BoltzTraP2 26.3.1"}, "notes": ["A carrier's mass is the harmonic mean over directions.", "The distance to the next band is the least at one k-point, among the states within 0.1 eV of the edge.", "Values are capped at 50 mₑ. A heavier mass is only rough, and the interpolation's noise can make it far too light.", "Coordinates of k are in the reciprocal axes of the conventional cell.", "The remaining notes are on the crystal's structure and ground state.", "The gap of a halide in r²SCAN is typically 25 to 35% too narrow, by our tests."], "caution": "Some of these results are doubtful; see the notes after them.", "structure": {"cell": {"a": 6.996, "c": 6.836}, "sites": [["La", "3a", 0, 0, 0], ["Ga", "3b", 0, 0, 0.5], ["F", "18h", 0.1207, 0.8793, 0.6723]], "relaxed_in": "r²SCAN", "starting_structure": "a calculated one from the Alexandria database"}, "values": {"electron_mass_mₑ": "over 50", "electron_masses_by_direction_mₑ": {"in the ab plane": "over 50", "along c": "over 50"}, "electron_density_of_states_mass_mₑ": 47, "effective_density_of_conduction_states_at_300_K_per_cm3": 8e+21, "conduction_bottom_at": "zone-boundary point k = (0, 1, 0.5)", "distance_to_the_next_conduction_band_eV": 0.0, "hole_mass_mₑ": 2.6, "hole_masses_by_direction_mₑ": {"in the ab plane": 1.9, "along c": 12}, "hole_density_of_states_mass_mₑ": 3.4, "effective_density_of_valence_states_at_300_K_per_cm3": 1.5e+20, "valence_top_at": "Γ", "distance_to_the_next_valence_band_eV": 0.49}, "ground_state": {"method": "r²SCAN", "program": "dft", "energy_above_hull_meV_per_atom": 49, "magnetic_order": "none"}, "notes_on_the_results": {"notes": ["Electrons, whose edge lies at the zone-boundary point k = (0, 1, 0.5): 130 mₑ in the ab plane and 180 along c, with a harmonic mean of 140. Their density-of-states mass, with all bands and valleys, is 46.9 mₑ. At the edge's own wavevector, the next band lies 0.10 eV higher. Among the states within 0.1 eV of the edge, that vertical distance falls to zero.", "With spin–orbit coupling the conduction bottom is at Γ, so the electrons' masses may differ from these."], "on_the_method": {"known_error": "We have no test on bands as narrow as its electrons', whose masses depend strongly on the functional, and whose real carriers often hop as small polarons, while in our tests the holes' masses of nine semiconductors were 13% off HSE06's."}}, "run_times": {"this_property": ["r²SCAN single point with band energies, 2 runs (8 atoms, 100 k-points): 6 s (bands at 72 k-points) and 10 s (bands at 208 k-points) on 4 vCPUs (AMD EPYC).", "r²SCAN single point with band energies, 2 runs (8 atoms, 100 k-points, bands at 320 k-points): 7 to 8 s each on 16 vCPUs (AMD EPYC).", "BoltzTraP2, band interpolation and Boltzmann transport (8 atoms, 8 bands, 240 irreducible k-points): 6 s on 4 vCPUs (Intel Xeon).", "Together these used 5.5 vCPU-minutes."]}}